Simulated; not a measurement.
{"title": "S in place of N, by its depth in H-covered GaN(0001)-2×2 with N adatoms", "sort": "surface segregation", "process": "epitaxy on GaN from the vapour, or its doping, pretreatment or contamination", "equation": "S (deep) + N (shallow) → S (shallow) + N (deep)", "surface": "H-covered GaN(0001)-2×2 with N adatoms: the face that ends in Ga, with one adatom over a hollow and one rest atom in each 2×2 unit. Each dangling bond bears H.", "series": [{"series": "surface segregation, as the dopant changes (its sublattice: anion sites; crystal: GaN; face: (0001)-2×2 with N adatoms; cover: H)", "what_changes": "the dopant", "here": "S"}, {"series": "surface segregation, as the face changes (dopant: S; its sublattice: anion sites; crystal: GaN; cover: H)", "what_changes": "the face", "here": "(0001)-2×2 with N adatoms"}], "method": {"slab": "The slab has 10 atomic layers, and was built at the bulk's r²SCAN+rVV10 lattice constants. Its lowest two layers are held, as is the underside's ending of H on three dangling bonds in four and BF₃ on the fourth. The top's reconstruction and cover were chosen, and weren't tested against others. The dopant was relaxed from the lattice's sites, and from those with four neighbours in the lattice also with one bond stretched. No other form, such as an interstitial, was searched for. For this record DFT relaxed all but the 45 held atoms of the slab's 150 (Ga₆₀B₃N₆₂H₁₅SF₉), in a periodic cell of 11.01 by 11.01 Å at 120° (1.05 nm²) that is 27.5 Å high.", "dft": "Plane-wave PAW DFT in our DFT code, with a cutoff of 570 eV (around which the plane waves fade out), a 2×2 mesh of k-points shifted from Γ by 0.5 and 0.5 of a step, Gaussian smearing of 0.02 eV and a dipole correction. Structures were converged on r²SCAN+rVV10's own forces, to 0.03 eV/Å unless a doubt says otherwise, by our optimiser, in which a learned potential only chooses the next point. Each energy is then a single point with a search for lower electronic states, magnetic ones included. The values in HSE06-D3(BJ), rev-vdW-DF2 and RPBE are such single points on r²SCAN+rVV10's structures, and not those methods' own minima or saddles. RPBE has no dispersion term, so can put a state that dispersion binds, as it does a large adsorbed molecule, far too high. The values on a finer k-mesh are single points on the same structures.", "search": "Each slab was relaxed by DFT from the built lattice, with no search for rebuilt forms, so a lower form may exist.", "warnings": "The optimiser's points go through the program's interface for dynamics, which can warn of a trajectory's energy whenever the search jumps to an unrelated structure. A real change of electronic state at a given structure shows against its single point, and is then listed as a doubt."}, "known_errors": ["This sort of step missed our check against measurements. Against 6 measured segregation enthalpies on Si(001) and Ge(001), r²SCAN+rVV10 was off by 0.29 eV on average (53% of their mean size), and too low in 4. On the same structures the error was 0.30 eV (53%) in HSE06-D3(BJ), 0.26 eV (47%) in rev-vdW-DF2, 0.28 eV (51%) in RPBE. Of 9 differences over 0.3 eV between those cases, r²SCAN+rVV10 had the right sign in 8, and was off by 0.39 eV (72%) on average. The references are all one laboratory's, from growth that may not have reached equilibrium, and no compound was checked.", "On our structures, mostly of non-metals, VASP's single points repeated 133 of r²SCAN+rVV10's barriers to 0.008 eV on average (1% of their mean size), and 159 reaction energies to 0.012 eV (1%). A finer k-mesh moved such values by under 0.01 eV on average (under 1%), and by 0.17 eV at most.", "Segregation energies can depend more on the k-mesh than that average, where the dopant gives a carrier. A dopant can also give its carrier to the surface's own states, and its energy then needn't have levelled off by the deep reference's layer.", "Energies are electronic ones, extrapolated to no smearing, with no zero-point, thermal or entropy terms and no spin–orbit coupling. They hold for this slab and coverage, and the slab's size wasn't varied for this case."], "doubts": ["This thin slab has an unscreened field from the crystal's polarisation, which a thick film lacks. It shifts a charged dopant's energy with depth, so these values aren't a thick film's.", "Some of these results are doubtful; see the notes after them."], "values": [{"quantity": "segregation energy to an adatom's place", "definition": "The neutral slab's energy with the S atom there, less that with it in the sixth atomic layer, so it's negative where the shallower site is favoured. There is one S atom to 105 Å² of the face, so neither state is the dilute bulk's. Where a layer has several such sites, the lowest counts. In a covered site the S atom starts bonded to that site's H. A state whose carrier was spread out was also relaxed from the structure and moments of one in which it's trapped.", "eV": {"r²SCAN+rVV10": -1.88, "HSE06-D3(BJ)": -2.0, "rev-vdW-DF2": -1.62, "RPBE": -1.92, "r²SCAN+rVV10 on a finer k-mesh": -1.9}, "agreement": "The slab's 3 methods with dispersion agree on the sign, and span 0.38 eV, or 20% of r²SCAN+rVV10's value. RPBE, without dispersion, has the same sign as r²SCAN+rVV10."}, {"quantity": "segregation energy to the second atomic layer", "definition": "As for the value before, at this site.", "eV": {"r²SCAN+rVV10": -2.97, "HSE06-D3(BJ)": -3.14, "rev-vdW-DF2": -2.52, "RPBE": -2.77, "r²SCAN+rVV10 on a finer k-mesh": -2.99}, "agreement": "The slab's 3 methods with dispersion agree on the sign, and span 0.62 eV, or 21% of r²SCAN+rVV10's value. RPBE, without dispersion, has the same sign as r²SCAN+rVV10."}, {"quantity": "segregation energy to the fourth atomic layer", "definition": "As for the value before, at this site.", "eV": {"r²SCAN+rVV10": -0.4, "HSE06-D3(BJ)": -0.44, "rev-vdW-DF2": -0.34, "RPBE": -0.31, "r²SCAN+rVV10 on a finer k-mesh": -0.4}, "agreement": "The slab's 3 methods with dispersion agree on the sign, and span 0.10 eV, or 25% of r²SCAN+rVV10's value. RPBE, without dispersion, has the same sign as r²SCAN+rVV10."}], "notes": ["In HSE06-D3(BJ) the total moment of the state “S in the fourth atomic layer” and the state “S in the sixth atomic layer” doesn't fit the number of electrons, since levels are partly filled over the k-points. A state with a gap may lie lower in that method."], "states": {"about": "All of these are r²SCAN+rVV10's, unless a key names another method. An atom's number is its place in the cell, and a bonded neighbour is any atom within about 1.3 times the sum of the covalent radii, which at a saddle can be a mere contact. Atoms' moments are Hirshfeld's. A slab's gap and edges are those of the whole thin slab at its k-points, surface states and underside included, so they aren't the material's own. Those points omit Γ, so they can overstate even the slab's gap, and serve only to compare states. The dipole is the whole cell's, and is positive where its positive end is on top.", "each": [{"state": "S in an adatom's place", "formula": "Ga₆₀B₃N₆₂H₁₅SF₉", "forms_relaxed_by_dft": 2, "bonded_neighbours_Å": {"S143": "H149 1.35, Ga7 2.49, Ga10 2.49"}, "bader_charges_e": {"S143": -0.5}, "moments_muB": {"cell": 1.0, "N16": 0.28, "Ga28": 0.25, "Ga6": 0.11}, "gap_eV": {"r²SCAN+rVV10": 0.92, "HSE06-D3(BJ)": 1.49}, "band_edges_from_the_vacuum_eV": {"r²SCAN+rVV10": {"highest_filled": -4.31, "lowest_empty": -3.39}, "HSE06-D3(BJ)": {"highest_filled": -4.56, "lowest_empty": -3.07}}, "dipole_e_Å": 1.31, "positions_Å": "Ga7 1.05 4.74 18.99; Ga10 3.63 6.22 18.99; S143 2.51 5.18 20.96; H149 1.85 6.32 21.28"}, {"state": "S in the second atomic layer", "formula": "Ga₆₀B₃N₆₂H₁₅SF₉", "forms_relaxed_by_dft": 4, "bonded_neighbours_Å": {"S16": "Ga6 2.37, Ga4 2.37, Ga1 2.37"}, "bader_charges_e": {"S16": -0.94}, "moments_muB": {"cell": 1.0, "Ga28": 0.43}, "gap_eV": {"r²SCAN+rVV10": 1.01, "HSE06-D3(BJ)": 1.51}, "band_edges_from_the_vacuum_eV": {"r²SCAN+rVV10": {"highest_filled": -3.99, "lowest_empty": -2.99}, "HSE06-D3(BJ)": {"highest_filled": -4.17, "lowest_empty": -2.65}}, "dipole_e_Å": 1.51, "positions_Å": "Ga1 3.51 -0.28 19.25; Ga4 6.75 1.59 19.25; Ga6 3.51 3.46 19.25; S16 4.59 1.59 20.22"}, {"state": "S in the fourth atomic layer", "formula": "Ga₆₀B₃N₆₂H₁₅SF₉", "forms_relaxed_by_dft": 5, "bonded_neighbours_Å": {"S42": "Ga29 2.26, Ga32 2.26, Ga54 2.27, Ga28 2.29"}, "bader_charges_e": {"S42": -1.06}, "gap_eV": {"r²SCAN+rVV10": 0.0, "HSE06-D3(BJ)": 0.0}, "dipole_e_Å": 1.43, "positions_Å": "Ga28 4.74 1.33 16.75; Ga29 1.54 3.16 16.52; Ga32 4.75 5.01 16.52; S42 3.69 3.13 15.82; Ga54 3.67 3.17 13.56"}, {"state": "S in the sixth atomic layer", "formula": "Ga₆₀B₃N₆₂H₁₅SF₉", "forms_relaxed_by_dft": 5, "bonded_neighbours_Å": {"S65": "Ga77 2.23, Ga51 2.25, Ga54 2.26, Ga55 2.26"}, "bader_charges_e": {"S65": -1.06}, "gap_eV": {"r²SCAN+rVV10": 0.0, "HSE06-D3(BJ)": 0.0}, "dipole_e_Å": 1.26, "positions_Å": "Ga51 0.78 1.34 13.93; Ga54 3.97 3.16 14.00; Ga55 0.75 5.02 13.99; S65 1.85 3.20 13.23; Ga77 1.83 3.18 11.00"}]}, "notes_on_the_results": {"doubts": ["In the deep reference the dopant's carrier is spread out, while with the dopant in some shallower sites it's trapped on one other atom. Those values include that trapping, which a hybrid tends to favour.", "As DFT relaxed the state “S in an adatom's place”, Ga6–Ga28 formed, and Ga6–S143 parted.", "As DFT relaxed the state “S in the second atomic layer”, S16–Ga28 parted.", "The slab is bonded otherwise in the state “S in an adatom's place” than in “S in the sixth atomic layer” (Ga6–S143 and N16–Ga28 parted), so the energy between them includes that rebuilding.", "The slab is bonded otherwise in the state “S in the second atomic layer” than in “S in the sixth atomic layer” (S16–Ga28 parted), so the energy between them includes that rebuilding."]}, "run_times": ["r²SCAN+rVV10 relaxation in our DFT code, with the learned potential PET-MAD choosing the steps, 16 runs (150 atoms): 469 to 2,096 s each on 16 vCPUs (AMD EPYC, Intel Xeon).", "r²SCAN+rVV10 single point in our DFT code, with a search for lower electronic states, 16 runs (150 atoms): 203 to 1,060 s each on 16 vCPUs (AMD EPYC, Intel Xeon, Intel Xeon 6975P-C).", "rev-vdW-DF2 single point in our DFT code, with a search for lower electronic states, 4 runs (150 atoms): 175 to 465 s each on 16 vCPUs (AMD EPYC, Intel Xeon).", "RPBE single point in our DFT code, with a search for lower electronic states, 4 runs (150 atoms): 158 to 233 s each on 16 vCPUs (AMD EPYC).", "HSE06-D3(BJ) single point in our DFT code, with a search for lower electronic states, 4 runs (150 atoms): 29 to 34 s each on one H100.", "r²SCAN+rVV10 single point in our DFT code, with a search for lower electronic states, 4 runs (150 atoms): 496 to 694 s each on 60 vCPUs (AMD EPYC)."]}